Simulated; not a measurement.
{"formula": "Zr6FeAl2", "space_group": "P-62m", "property": "plasma frequency and Fermi velocity", "method": {"name": "r²SCAN", "program": "The DFT code and BoltzTraP2 26.3.1", "known_error": "In our tests on 28 metals, its plasma frequencies missed the measured ones by 13% in the median and were mostly too high, most of all in the magnets Fe and FeSn, at 1.7 and 2.6 times the measured."}, "notes": ["BoltzTraP2 interpolated the bands from 285 irreducible k-points. The sums over the Fermi surface are at 300 K, without spin–orbit coupling. The plasma frequency is Drude's, unscreened. All electrons are taken to have one mean free path λ, which isn't calculated. Correlations that make electrons heavier are left out.", "These are the figures of the magnetic order that is given, and can change much with that order.", "The remaining notes are on the crystal's structure and ground state.", "r²SCAN puts the magnetic metals Cr, Fe and Co too low in energy beside many of their compounds, so one that has been made can seem unstable, most of all where that element is among its competing phases.", "A non-collinear magnetic order, of which none was calculated, may be lower.", "r²SCAN can give a metal moments that are too large, or that the real one lacks, and can choose the wrong order."], "values": {"plasma_frequency_eV": 2.95, "rms_fermi_velocity_1e5_m_per_s": 2.62, "resistivity_times_mean_free_path_1e-16_ohm_m2": 18.1, "lowest_plasma_frequency_eV": 1.42, "highest_plasma_frequency_eV": 4.7, "resistivity_times_mean_free_path_along_best_axis_1e-16_ohm_m2": 8.39, "resistivity_times_mean_free_path_along_worst_axis_1e-16_ohm_m2": 43.0}, "structure": {"cell": {"a": 7.952, "c": 3.332}, "sites": [["Zr", "3f", 0.3975, 0, 0], ["Zr", "3g", 0.7493, 0, 0.5], ["Fe", "1a", 0, 0, 0], ["Al", "2d", "1/3", "2/3", 0.5]], "relaxed_in": "r²SCAN", "starting_structure": "a measured one from the Crystallography Open Database"}, "ground_state": {"method": "r²SCAN", "program": "dft", "energy_above_hull_meV_per_atom": 40, "magnetic_order": "antiferromagnetic"}, "notes_on_the_results": {"notes": ["The plasma frequency is 1.42 eV in the ab plane and 4.70 along c, with a root mean square of 2.95.", "The resistivity times λ is 43.0 × 10⁻¹⁶ Ω m² in the ab plane and 8.39 along c, with a harmonic mean of 18.1."]}, "run_times": {"this_property": ["r²SCAN single point with band energies, 5 runs (18 atoms, 360 k-points, spin-polarised): from 2.9 min (bands at 48 k-points) to 5.2 min (bands at 320 k-points) on 16 vCPUs (AMD EPYC), summing to 21 min.", "BoltzTraP2, band interpolation and Boltzmann transport, 3 runs (18 atoms, 34 bands): from 7 s (285 irreducible k-points) to 11 s (48 irreducible k-points) on 4 vCPUs (Intel Xeon), summing to 28 s.", "Together these used 5.7 vCPU-hours."]}}